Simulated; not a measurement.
{"formula": "Zn3BeS4", "space_group": "I-42m", "property": "spin–orbit splittings at the band edges", "method": {"name": "r²SCAN with spin–orbit coupling", "program": "dft", "known_error": "In our tests on 11 semiconductors with no atom heavier than tellurium, r²SCAN's split-off energies were typically 5% under the measured ones (in Carrier and Wei, arXiv:cond-mat/0403409), while its gaps are usually too narrow, and its spin splittings have had only one test against measurement (Sakano et al., arXiv:1205.3005)."}, "notes": ["The bands, and so the gap, were made self-consistent with spin–orbit coupling, with no atom moved.", "The remaining notes are on the crystal's structure and ground state.", "The gap in r²SCAN is typically 20 to 30% too narrow, by our tests."], "values": {"r²SCAN_gap_without_the_coupling_eV": 3.37, "r²SCAN_gap_with_the_coupling_eV": 3.35, "valence_top_at": "Γ", "conduction_bottom_at": "Γ", "valence_split_off_energy_eV": 0.064, "valence_spin_splitting_meV": 0, "valence_spin_splitting_coefficient_α_eV_Å": "under 0.05", "conduction_spin_splitting_meV": 0, "conduction_spin_splitting_coefficient_α_eV_Å": "under 0.05"}, "structure": {"cell": {"a": 5.262, "c": 10.485}, "sites": [["Zn", "2a", 0, 0, 0], ["Zn", "4d", 0, 0.5, 0.25], ["Be", "2b", 0, 0, 0.5], ["S", "8i", 0.2328, 0.2328, 0.3821]], "relaxed_in": "r²SCAN", "starting_structure": "a calculated one from the Alexandria database"}, "ground_state": {"method": "r²SCAN", "program": "dft", "energy_above_hull_meV_per_atom": 12, "magnetic_order": "none"}, "notes_on_the_results": {"notes": ["Without the coupling, the valence edge at Γ has three levels within 58 meV. With it, the second pair of levels there lies 25 meV lower than the first, and the third 96 meV lower. That fits one threefold level which the crystal field has split, with a split-off energy of 64 meV, though the levels' orbitals weren't examined.", "Without the coupling, the conduction edge isn't a threefold level that lies clear of the other bands, so it gets no split-off energy.", "Spins at the valence edge: the band's two branches lie within 1 meV of each other. Near Γ they have no splitting that is linear in k, or one with a coefficient under 0.05 eV Å.", "Spins at the conduction edge: the band's two branches lie within 1 meV of each other. Near Γ they have no splitting that is linear in k, or one with a coefficient under 0.05 eV Å."]}, "run_times": {"this_property": ["r²SCAN+SOC single point with band energies (8 atoms, 75 k-points, with a search for the band edges): 15 s on 16 vCPUs (AMD EPYC)."]}}